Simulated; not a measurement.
{"formula": "PrZr3F15", "space_group": "R3m", "property": "elastic stiffness", "method": {"name": "r²SCAN, from the stresses under small strains with the atoms relaxed, at 0 K", "program": "our DFT code", "known_error": "In our tests of r²SCAN on semiconductors and insulators without moments, the bulk modulus was typically 6% from the measured one (167 crystals), and the shear modulus 4%, mostly too high (57)."}, "notes": ["The remaining notes are on the crystal's structure and ground state.", "Pr is calculated as trivalent, with its 4f electrons held in the core, so their moment and levels are left out. Its PAW file is pslibrary's, regenerated with an added f projector that was set by agreement with VASP.", "Pr's filled 4f level can really lie above the anions' bands, and narrow the gap greatly.", "The gap in r²SCAN is usually too narrow, unless a real 4f level lies inside it."], "caution": "Some of these results are doubtful; see the notes after them.", "values": {"bulk_modulus_GPa": null, "shear_modulus_GPa": null, "young_modulus_GPa": null, "poisson_ratio": null, "elastically_stable": null, "elastic_constants_GPa": null, "density_g_per_cm3": 4.26}, "structure": {"cell": {"a": 12.355, "c": 6.183}, "sites": [["Pr", "3a", 0, 0, 0.0016], ["Zr", "9b", 0.1439, 0.8561, 0.496], ["F", "9b", 0.0741, 0.9259, 0.2868], ["F", "9b", 0.0794, 0.9206, 0.7359], ["F", "9b", 0.2197, 0.7803, 0.6797], ["F", "18c", 0.0803, 0.3748, 0.2725]], "relaxed_in": "r²SCAN", "starting_structure": "a measured one from the Crystallography Open Database"}, "ground_state": {"method": "r²SCAN", "program": "our DFT code", "energy_above_hull_meV_per_atom": 16, "magnetic_order_without_4f_moments": "none"}, "notes_on_the_results": {"notes": ["A strain of about 1% moves atoms by up to 0.21 Å, too far for the stresses to be taken as linear in it, so there are no reliable elastic constants. The crystal is very soft along that motion, or unstable. Atoms of the site F2, counting that element's sites in the structure's order, move furthest, one of them roughly along [122], under the strain ε₃ = −1%, ε₄ = +1.5% (x along a and y in the plane of a and b).", "A linear fit to the stresses all the same gives, in GPa, C₁₁ = 145, C₁₂ = 41.9, C₁₃ = 65.8, C₃₃ = 97.6, C₄₄ = 42.2, C₁₄ = −19.4 (atoms relaxed under strains of about 1%, x along a and y in the plane of a and b). Hill's mean of those gives a bulk modulus of 81.2 GPa and a shear modulus of 36.9 GPa. These numbers may be far off, and don't count as results."]}, "run_times": {"this_property": ["Our DFT code, r²SCAN relaxation in a fixed cell for the elastic constants, 4 runs (19 atoms, 80 k-points, 6 steps): 26 to 28 s each on 16 vCPUs (AMD EPYC), summing to 1.8 min."]}}